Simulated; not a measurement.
{"formula": "Ba3CuSb2O9", "space_group": "C2/m", "property": "orbital make-up of the electronic states", "method": {"name": "r²SCAN+U (U = 3 eV on Cu), with Löwdin's projections of the states", "program": "our DFT code", "known_error": "In our tests on eleven compounds of Cr to Ni, VASP's U, which acts on other orbitals than our DFT code's, gave the d states 1 to 9 points more of the valence edge, in one made the lowest empty state another band's, and moved the d states' centre up by up to 0.4 eV and the anion's p down by up to 0.6 in the five where those were compared, while another choice of orbitals often changes a share by 10 to 60% of itself."}, "notes": ["Our DFT code projects the states on free atoms' orbitals, made orthogonal by Löwdin's method, and our own script averages over energy, so counts and shares are approximate.", "A shell's centre is the mean energy of the middle 80% of its filled states, over all its element's atoms, and its marks are the means around their 10% and 90% points. Its count includes its share of the bonds, so a formally empty shell has one too.", "What a shell has below the lowest energy that is counted, as in the 2s bands of N, O and F, is left out, so its count can be short.", "Energies are from the valence-band top, and states are counted down to −12 eV, or −17 for Ba 5p and Sb 5s. A shell may have gaps between its marks, so its centre is a mean and needn't be a level. Weight in a distant band can pull a mark far out, and the centre too.", "The U lowers the filled states of the shell that it acts on and raises the empty ones, so these figures depend on its size.", "The shares of the highest filled and the lowest empty state are means over any states that are degenerate with them. Those within 0.3 eV can differ, since a flatter band nearby can outweigh that state.", "The rest of the states lies in shells that aren't named, such as most elements' outer s, or in no orbital, as between the atoms. Most metals' empty p shells aren't projected on, so their neighbours' counts and shares take in part of that weight.", "The empty d shell of Ba is projected on for the shares, and not for the counts.", "The d shell of Ba is wide enough to take in part of the neighbours' states, so its weight in the filled states can be too high.", "These states are calculated without spin–orbit coupling, which would split Ba 5p and Sb 5p.", "The remaining notes are on the crystal's structure and ground state.", "In our tests on ten oxides and oxychlorides of divalent Cu, the gap in r²SCAN with a U missed measured ones by 0.4 eV on average, and was from 1.0 too narrow to 0.4 too wide.", "r²SCAN+U can choose the wrong magnetic order, or give one to a crystal that really has none.", "With a U, an order of the d orbitals can distort a crystal far more than it really does."], "caution": "The crystal's structure or ground state is in some doubt; see the notes after the results.", "values": {"filled_shells": {"Ba 5p": {"electrons_per_atom": 5.9, "centre_eV": -10.32, "lower_mark_eV": -10.6, "upper_mark_eV": -9.0}, "Cu 3d": {"electrons_per_atom": 9.1, "centre_eV": -3.58, "lower_mark_eV": -5.1, "upper_mark_eV": -1.2}, "Sb 5s": {"electrons_per_atom": 0.7, "centre_eV": -8.19, "lower_mark_eV": -9.6, "upper_mark_eV": -5.2}, "Sb 5p": {"electrons_per_atom": 1.1, "centre_eV": -4.76, "lower_mark_eV": -7.7, "upper_mark_eV": -2.1}, "O 2p": {"electrons_per_atom": 5.2, "centre_eV": -2.07, "lower_mark_eV": -5.7, "upper_mark_eV": -0.5}}, "shares_within_0.3_eV_of_the_valence_band_top_percent": {"O 2p": 85, "Cu 3d": 11, "Ba 5d": 1, "the rest": 3}, "shares_within_0.3_eV_of_the_conduction_band_bottom_percent": {"Sb 5s": 37, "O 2p": 21, "Sb 5p": 8, "Cu 3d": 2, "the rest": 32}, "shares_of_the_highest_filled_state_percent": {"O 2p": 72, "Cu 3d": 24, "Sb 5p": 1, "the rest": 3}, "shares_of_the_lowest_empty_state_percent": {"Sb 5s": 40, "O 2p": 16, "Sb 5p": 8, "Cu 3d": 1, "the rest": 36}}, "structure": {"cell": {"a": 9.91, "b": 5.827, "c": 7.113, "beta": 92.14}, "sites": [["Ba", "2a", 0, 0, 0], ["Ba", "4i", 0.3355, 0, 0.3451], ["Cu", "2c", 0, 0, 0.5], ["Sb", "4i", 0.3297, 0, 0.8282], ["O", "2b", 0, 0.5, 0], ["O", "4e", 0.25, 0.25, 0], ["O", "4i", 0.1596, 0, 0.6764], ["O", "8j", 0.093, 0.2588, 0.3219]], "relaxed_in": "r²SCAN+U (U = 3 eV on Cu)", "starting_structure": "a calculated one from the Alexandria database"}, "ground_state": {"method": "r²SCAN+U", "program": "our DFT code", "energy_above_hull_meV_per_atom": 7, "magnetic_order": "antiferromagnetic"}, "notes_on_the_results": {"notes": ["The highest energy at which Ba 5p holds most of the states is −9.96 eV, and the next band begins 0.05 eV above that.", "The remaining notes are on the crystal's structure and ground state.", "The crystal's relaxation began in space group P-3m1 with 15 atoms in the primitive cell, and didn't keep that symmetry.", "The crystal lies 7 meV per atom above another structure of this formula, one from the Materials Project in space group Cc.", "The electrons with a U may settle in several states, and this is the lowest that a search found in this cell."]}, "run_times": {"this_property": ["Our DFT code, r²SCAN+U single point with density of states, 2 runs (30 atoms, 60 k-points, 480-point k-mesh for the density of states, spin-polarised): 3.0 to 3.7 min each on 16 vCPUs (AMD EPYC).", "Of these, the runs added for the analysis of the shells (methods run: r²SCAN+U) used 48 vCPU-minutes.", "Of these, the runs added for the analysis of the band edges (methods run: r²SCAN+U) used 59 vCPU-minutes.", "A calculation may also rest on runs that weren't added for it."]}}